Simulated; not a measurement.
{"formula": "Ni2PdO4", "space_group": "Cmmm", "property": "magnetic ground state among collinear orders", "method": {"name": "r²SCAN+U (U = 2.4 eV on Ni)", "program": "dft", "known_error": "On oxides and halides with a U in our tests, it told rightly whether a magnet has a net moment or is an antiferromagnet in 158 of 184, missed measured ordered moments by 0.3 μB on average, and gave an order to 10 of 11 that really have none. Its competing phases and elements may have used one too. Put on one zero, their energies agreed within 0.13 meV per atom in nine of ten, but about one magnetic run in fifty ended in another state."}, "notes": ["The moments are spins alone, and a site's is that within a sphere whose radius is about 0.4 of its atom's shortest bond.", "In our tests on oxides of divalent Mn or Ni, the gap in r²SCAN with a U was mostly too narrow, by up to 1.8 eV."], "caution": "Some of these results are doubtful; see the notes after them.", "values": {"magnetic_order": "antiferromagnetic", "kind_of_order_is_decided_in_this_method": true, "net_moment_μB_per_formula_unit": 0.0, "site_moments_μB": {"Ni": [1.68, -1.68]}, "list_of_orders": [{"order": "the ground state's order (spins opposed in all of the Ni–Ni pairs at 2.96 Å, none at 3.00 Å, all at 4.21 Å and all at 4.25 Å)", "energy_meV_per_magnetic_atom": -89}, {"order": "spins opposed in none of the Ni–Ni pairs at 2.96 Å, all at 3.00 Å, all at 4.21 Å and all at 4.25 Å", "energy_meV_per_magnetic_atom": -88}, {"order": "spins opposed in all of the Ni–Ni pairs at 2.96 Å, none at 3.00 Å, all at 4.21 Å and none at 4.25 Å", "energy_meV_per_magnetic_atom": -66}, {"order": "spins opposed in none of the Ni–Ni pairs at 2.96 Å, all at 3.00 Å, all at 4.21 Å and none at 4.25 Å", "energy_meV_per_magnetic_atom": -65}, {"order": "parallel spins", "energy_meV_per_magnetic_atom": 0}]}, "structure": {"cell": {"a": 5.885, "b": 8.462, "c": 2.998}, "sites": [["Ni", "4e", 0.25, 0.25, 0], ["Pd", "2c", 0.5, 0, 0.5], ["O", "4g", 0.2756, 0, 0], ["O", "4j", 0, 0.2643, 0.5]], "relaxed_in": "r²SCAN+U (U = 2.4 eV on Ni)", "starting_structure": "a calculated one from the Alexandria database"}, "ground_state": {"method": "r²SCAN+U", "program": "dft", "energy_above_hull_meV_per_atom": 13}, "notes_on_the_results": {"notes": ["By their coarse meshes of k-points, the list's energies can be several meV off.", "Spins are opposed in all of the Ni–Ni pairs at 2.94 Å and in none at 3.00 Å. The spins form alternating (110) layers, 2.4 Å apart. The pairs that O bridges at over 140° are Ni–O–Ni at 4.20 Å (173°) and 4.23 Å (172°), all opposed.", "This is the lowest state found from ten collinear starts. The list's distances and energies, per Ni, are from rougher runs with fewer k-points, on the structure relaxed from parallel spins. With the two compared states relaxed and with the full k-points, this state lies 91 meV per Ni below parallel spins. The list leaves out further states, from −50 up."]}}